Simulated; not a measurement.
{"formula": "Cs2CuCl4", "space_group": "Pnma", "property": "sound speeds, the Debye temperature, and rough estimates of the thermal conductivity", "method": {"name": "Christoffel's equation for sound, starting from the crystal as relaxed in optB88-vdW", "program": "VASP 6.6.1", "run_in": "optB88-vdW", "by_quantity": ["Debye temperature, longitudinal speed of sound, transverse speed of sound: optB88-vdW, from the elastic constants"], "in_general": "The elastic constants, from strained cells in the ground state's own method, give the speeds and the Debye temperature. Cahill's model gives the conductivity of a glass, and Slack's formula a rough one for the crystal, with no scattering calculated and the anharmonicity guessed from Poisson's ratio. In our test on 51 measured crystals, with r²SCAN's elastic constants, Slack's was typically off by a factor of 2.6, either way. The ground state's own program gives the stresses. Our own scripts fit the elastic constants to them, and apply the published formulas."}, "caution": "Some of these results are doubtful; see the notes after them.", "structure": {"cell": {"a": 9.721, "b": 7.52, "c": 12.242}, "sites": [["Cs", "4c", 0.01, 0.25, 0.1691], ["Cs", "4c", 0.1317, 0.25, 0.6056], ["Cu", "4c", 0.2298, 0.25, 0.9187], ["Cl", "4c", 0.0005, 0.25, 0.878], ["Cl", "4c", 0.3502, 0.25, 0.0777], ["Cl", "8d", 0.2077, 0.019, 0.3574]], "relaxed_in": "optB88-vdW", "starting_structure": "a measured one from the Crystallography Open Database"}, "values": {"longitudinal_sound_speed_of_a_polycrystal_in_km/s": 2.59, "shear_sound_speed_of_a_polycrystal_in_km/s": 1.24, "Debye_mean_of_the_sound_speeds_in_km/s": 1.36, "highest_sound_speed_in_any_direction_in_km/s": 2.88, "lowest_sound_speed_in_any_direction_in_km/s": 0.74, "acoustic_impedance_of_a_polycrystal_in_MRayl": 9.1, "Debye_temperature_from_the_elastic_constants_in_K": 128, "least_lattice_thermal_conductivity_at_300_K_by_Cahill's_model_in_W/(m_K)": 0.27, "lattice_thermal_conductivity_at_300_K_by_Slack's_formula_in_W/(m_K)": 0.1}, "notes_on_the_results": {"notes": ["Sound, from the elastic constants by VASP's optB88-vdW: in a polycrystal 2.59 km/s lengthwise and 1.24 in shear, from a bulk modulus of 16.3 GPa, a shear modulus of 5.4 GPa and a density of 3.50 g/cm³. Its acoustic impedance is 9.1 MRayl.", "The three waves' speeds in km/s are 2.88, 1.38 and 1.10 along a; 2.85, 1.10 and 0.74 along b; 2.87, 1.38 and 0.74 along c. Over all directions they range from 0.74 to 2.88.", "Debye temperature: 128 K, from a mean speed of 1.36 km/s, which is over the single crystal's directions and weights the slowest waves most.", "Cahill's model gives 0.27 W/(m K) at 300 K for the conductivity that its lattice would have as a glass, which is roughly the least that it could have.", "Slack's formula gives 0.1 W/(m K) at 300 K, for 28 atoms in the primitive cell and a Grüneisen parameter of 2.15, which is only guessed from Poisson's ratio, 0.35. No scattering of phonons was calculated. That is under the value for a glass, so one of the two estimates has failed here."]}, "run_times": {"this_calculation": ["The learned potential PET-OMat, finite-difference Hessian to precondition DFT's relaxation, 7 runs (28 atoms): 12 to 21 s each on 4 vCPUs (Intel Xeon), summing to 1.7 min.", "VASP, optB88-vdW relaxation in a fixed cell for the elastic constants, 7 runs (28 atoms, 240 k-points, spin-polarised): from 57 min (2 steps) to 2.7 h (4 steps) on 32 vCPUs, summing to 15 h.", "VASP, optB88-vdW single point for the elastic constants (28 atoms, 240 k-points, spin-polarised): 38 min on 32 vCPUs (Intel Xeon).", "Together these used 494 vCPU-hours."]}}